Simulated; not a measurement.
{"formula": "AuSbOSe", "space_group": "P2_1", "property": "electric field gradients and quadrupole couplings", "method": {"name": "r²SCAN", "program": "dft", "known_error": "These runs use's own PAW data, which differ from the ground state's."}, "notes": ["The gradients are for atoms at rest. Vzz is the tensor's principal value of largest size. A coupling is the size of eQVzz/h, for the isotope's tabulated quadrupole moment Q (Stone, IAEA, INDC(NDS)-0833, 2021). A site's number counts its element's sites in the structure's order.", "Spin–orbit coupling is left out, which can move the gradients at and beside Au and Sb. In our tests it moved some heavy elements' by next to nothing, and Bi's in Bi₂Se₃ by over half.", "The remaining notes are on the crystal's structure and ground state.", "In our tests on compounds of Rh, Ir, Pd, Pt or Au with oxygen or a halogen, the gap in r²SCAN was typically 30 to 50% narrower than HSE06's, which may itself be too wide."], "caution": "Some of these results are doubtful; see the notes after them.", "values": {"sites": {"Au1": {"Vzz_1e21_V_per_m2": -40.8, "asymmetry": 0.06, "Vzz_axis": "towards a neighbouring Se", "isotope": "197Au", "quadrupole_coupling_size_MHz": 540, "highest_NQR_line_MHz": 270}, "Au2": {"Vzz_1e21_V_per_m2": -45.4, "asymmetry": 0.06, "Vzz_axis": "towards a neighbouring Se", "isotope": "197Au", "quadrupole_coupling_size_MHz": 600, "highest_NQR_line_MHz": 300}, "Sb1": {"Vzz_1e21_V_per_m2": -29.6, "asymmetry": 0.36, "isotope": "121Sb", "quadrupole_coupling_size_MHz": 388, "highest_NQR_line_MHz": 114}, "Sb2": {"Vzz_1e21_V_per_m2": -29.7, "asymmetry": 0.75, "isotope": "121Sb", "quadrupole_coupling_size_MHz": 390, "highest_NQR_line_MHz": 108}, "O1": {"Vzz_1e21_V_per_m2": -7.44, "asymmetry": 0.72, "isotope": "17O", "quadrupole_coupling_size_MHz": 4.6, "highest_NQR_line_MHz": 1.28}, "O2": {"Vzz_1e21_V_per_m2": -9.0, "asymmetry": 0.65, "isotope": "17O", "quadrupole_coupling_size_MHz": 5.57, "highest_NQR_line_MHz": 1.56}, "Se1": {"Vzz_1e21_V_per_m2": -12.3, "asymmetry": 0.33}, "Se2": {"Vzz_1e21_V_per_m2": -19.9, "asymmetry": 0.8}}}, "structure": {"cell": {"a": 6.446, "b": 5.356, "c": 12.142, "beta": 101.49}, "sites": [["Au", "2a", 0.1496, 0, 0.4933], ["Au", "2a", 0.3845, 0.795, 0.3032], ["Sb", "2a", 0.1013, 1.1035, 0.8211], ["Sb", "2a", 0.4625, 1.0793, 0.0779], ["O", "2a", 0.3275, 0.8419, 0.9528], ["O", "2a", 0.3009, 0.3205, 0.932], ["Se", "2a", -0.0539, 0.5328, 0.7095], ["Se", "2a", 0.3511, 0.9709, 0.6841]], "relaxed_in": "r²SCAN", "starting_structure": "a calculated one from the Open Quantum Materials Database"}, "ground_state": {"method": "r²SCAN", "program": "dft", "energy_above_hull_meV_per_atom": 104, "magnetic_order": "none"}, "notes_on_the_results": {"notes": ["By Löwdin's projections in the DFT code, Au1's d orbitals hold 9.73 electrons, and dxy + dx²−y² − (dxz + dyz)/2 − dz² is +0.21, with z along the axis of Vzz; Au2's d orbitals hold 9.71 electrons, and dxy + dx²−y² − (dxz + dyz)/2 − dz² is +0.20, with z along the axis of Vzz. These counts move charge from anions to cations, so they compare only between sites with like neighbours, and to about 0.03 electron. A positive imbalance makes Vzz more positive, but uneven p orbitals, which aren't counted, often outweigh it.", "The gradient at Au1 and Au2 is less sure than the known error says. Those of linear gold(I) were 11 to 38% too small, and those of square-planar gold(III) up to 1.9 mm/s off, most of all where the measured one is near zero.", "Where the asymmetry is near 1, Vzz's sign and axis say little.", "The remaining notes are on the crystal's structure and ground state.", "The crystal's relaxation moved far from the starting structure."]}, "run_times": {"this_property": ["r²SCAN single point with electric field gradients (16 atoms, 105 k-points): 98 s on 4 vCPUs (Intel Xeon).", "r²SCAN single point (16 atoms, 105 k-points): 27 s on 16 vCPUs (AMD EPYC).", "Together these used 14 vCPU-minutes."]}}